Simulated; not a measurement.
{"formula": "MnBC5O5Cl2", "space_group": "Fdd2", "property": "band gap under pressure", "method": {"name": "r²SCAN+U+rVV10 (U = 1.7 eV on Mn), from cells of slightly less and more volume with the shape and atoms relaxed, at 0 K", "program": "dft", "known_error": "In our tests of r²SCAN on nine mostly stiff crystals without moments, the gap's dE/d ln V was on average 1.0 eV from the measured one and its dE/dP 7 meV per GPa, though a soft crystal's error per GPa can be many times that."}, "notes": ["Its molecules, chains or layers are only weakly bound to one another, so the modulus, and any slope per GPa, is rough.", "The remaining notes are on the crystal's structure and ground state.", "In our tests on oxides, the gap in r²SCAN with a U missed measured ones by 0.5 eV on average, and was about as often too wide as too narrow."], "caution": "Some of these results are doubtful; see the notes after them.", "structure": {"cell": {"a": 6.55, "b": 23.412, "c": 11.868}, "sites": [["Mn", "8a", 0, 0, 0], ["B", "8a", 0, 0, 0.1766], ["C", "8a", 0, 0, 0.8453], ["C", "16b", 0.0016, 0.2152, 0.2702], ["C", "16b", 0.1231, 0.071, 0.0064], ["O", "8a", 0, 0, 0.7492], ["O", "16b", 0.0549, 0.3652, 0.2621], ["O", "16b", 0.1004, 0.0572, 0.538], ["Cl", "16b", 0.0208, 0.4371, 0.7594]], "relaxed_in": "r²SCAN+U+rVV10 (U = 1.7 eV on Mn)", "starting_structure": "a measured one from the Crystallography Open Database"}, "values": {"gap_slope_with_pressure_meV_per_GPa": -72.1, "gap_slope_with_log_volume_eV": 0.78, "least_direct_gap_slope_with_log_volume_eV": 0.78, "hydrostatic_bulk_modulus_GPa": 10.9}, "ground_state": {"method": "r²SCAN+U+rVV10", "program": "dft", "energy_above_hull_meV_per_atom": 664, "band_gap_eV": 4.12, "magnetic_order": "none"}, "notes_on_the_results": {"notes": ["With 2% less and more volume (steps of 0.02 in ln V), and the shape and atoms relaxed, the pressure changes by +0.24 and −0.20 GPa, which is a bulk modulus of 10.9 GPa. Each 1% of volume changes a by 0.38%, b by 0.33% and c by 0.29%.", "The r²SCAN+U+rVV10 gap changes by −16 meV when squeezed and by +16 meV when stretched, so dE/d ln V is 0.78 eV and dE/dP is −72.1 meV per GPa.", "The gap stays direct, so the least direct gap has nearly the same slope.", "A slope of under 1 eV in the volume is within the method's error, so even its sign is unsure.", "The remaining notes are on the crystal's structure and ground state.", "Its volume ends 6% smaller than in the measured structure from which it began. The calculation leaves out thermal and zero-point expansion."]}, "run_times": {"this_property": ["r²SCAN+U+rVV10 relaxation in a fixed cell, 6 runs (28 atoms, 96 k-points): from 18 s (1 step) to 3.0 min (5 steps) on 16 vCPUs, summing to 6.5 min.", "r²SCAN+U+rVV10 single point with band energies, 3 runs (28 atoms, 96 k-points, bands at 22 k-points): 9 to 29 s each on 16 vCPUs, summing to 64 s.", "Together these used 2.0 vCPU-hours."]}}